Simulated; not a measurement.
{"formula": "PdGa", "space_group": "P2_13", "property": "sound speeds, the Debye temperature, and rough estimates of the thermal conductivity", "method": {"name": "Christoffel's equation for sound, starting from the crystal as relaxed in OFR2", "program": "VASP 6.6.1", "run_in": "OFR2", "by_quantity": ["Debye temperature, longitudinal speed of sound, transverse speed of sound: OFR2, from the elastic constants"], "in_general": "The elastic constants, from strained cells in the ground state's own method, give the speeds and the Debye temperature. Cahill's model gives the conductivity of a glass, and Slack's formula a rough one for the crystal, with no scattering calculated and the anharmonicity guessed from Poisson's ratio. In our test on 51 measured crystals, with r²SCAN's elastic constants, Slack's was typically off by a factor of 2.6, either way. The ground state's own program gives the stresses. Our own scripts fit the elastic constants to them, and apply the published formulas."}, "structure": {"cell": {"a": 4.883}, "sites": [["Pd", "4a", 0.3576, 0.3576, 0.3576], ["Ga", "4a", 0.6571, 0.6571, 0.6571]], "relaxed_in": "OFR2", "starting_structure": "a measured one from the Crystallography Open Database"}, "values": {"longitudinal_sound_speed_of_a_polycrystal_in_km/s": 4.77, "shear_sound_speed_of_a_polycrystal_in_km/s": 2.38, "Debye_mean_of_the_sound_speeds_in_km/s": 2.67, "highest_sound_speed_in_any_direction_in_km/s": 4.82, "lowest_sound_speed_in_any_direction_in_km/s": 2.33, "acoustic_impedance_of_a_polycrystal_in_MRayl": 47.9, "Debye_temperature_from_the_elastic_constants_in_K": 325, "least_lattice_thermal_conductivity_at_300_K_by_Cahill's_model_in_W/(m_K)": 0.81, "lattice_thermal_conductivity_at_300_K_by_Slack's_formula_in_W/(m_K)": null}, "notes_on_the_results": {"notes": ["Sound, from the elastic constants by VASP's OFR2: in a polycrystal 4.77 km/s lengthwise and 2.38 in shear, from a bulk modulus of 153 GPa, a shear modulus of 56.8 GPa and a density of 10.05 g/cm³. Its acoustic impedance is 47.9 MRayl.", "The three waves' speeds in km/s are 4.82, 2.33 and 2.33 along a. Over all directions they range from 2.33 to 4.82.", "Debye temperature: 325 K, from a mean speed of 2.67 km/s, which is over the single crystal's directions and weights the slowest waves most.", "Cahill's model gives 0.81 W/(m K) at 300 K for the conductivity that its lattice would have as a glass, which is roughly the least that it could have.", "In OFR2 it is a metal, whose electrons carry and scatter heat, so Slack's estimate is left out."]}, "run_times": {"this_calculation": ["The learned potential PET-OMat, finite-difference Hessian to precondition DFT's relaxation, 2 runs (8 atoms): 11 to 12 s each on 4 vCPUs (AMD EPYC).", "VASP, OFR2 relaxation in a fixed cell for the elastic constants, 2 runs (8 atoms, 14×14×14 k-mesh, 3 steps): 43 to 72 min each on 32 vCPUs (AMD EPYC).", "Together these used 62 vCPU-hours."]}}